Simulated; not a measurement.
{"material": "amorphous Ge₁₆Ga₅Se₇₉", "family": "infrared chalcogenide glasses", "design": {"base": "Se", "second": "Ga", "second_percent": 5, "third": "Ge", "third_percent": 16, "fourth": null, "fourth_percent": 0}, "nominal_atomic_percent": {"Ga": 5.0, "Ge": 16.0, "Se": 79.0}, "method": "One cell of this glass, which learned potentials quenched from the melt and DFT then relaxed. One cell's values scatter about the glass's. The melts were cooled under a load, which was chosen to bring six trial glasses near their measured densities. So fast a quench leaves more disorder than a real glass has, and the composition may really crystallise or unmix. VASP then calculated the cells in r²SCAN+rVV10 at one k-point, without spin. A cell counts as relaxed if no force is over 0.15 eV/Å. A learned potential proposes how the ions follow a strain or a field, and directions in which it slides are pinned. That can leave one cell's modulus a fifth too high. The moduli are Voigt's averages, an upper bound. Neighbours are counted within 0.4 Å of the sum of their covalent radii but not across four-membered rings, and their means are over the atoms. The mean bond length averages each kind of bond's median. The formation energy is from the elements' crystals and molecules, whose runs had their own cutoff and k-meshes, with no correction. The electrons' responses are plain r²SCAN's. The spectrum is of independent electrons on a finer mesh, with the empty bands raised by HSE06's shift. Tauc's line is fitted where α is 100,000 to 400,000 per cm. The index is at 1550 nm, from that spectrum alone. The index leaves out the defects' absorption, below the Tauc gap or under 0.25 eV in r²SCAN. A nearly gapless cell's index can be a fifth from the others'.", "check_against_measurements": {"summary": "Against measurements on chalcogenide films and glasses, this method's mean error, and its root-mean-square error in a change, were: density 3% low and 4% (32 cases, and 1 with no value); Young's modulus 14% low and 20% (32 cases); index 7% high and 11% (18 cases); dielectric constant κ 4% high and 24% (8 cases, and 2 with no value); Tauc gap 22% low and 29% (27 cases). Over amorphous materials of all sorts, they were 1% high and 2% for 50 bond lengths, and 1% high and 13% for 53 coordination numbers. Between like materials the Tauc gap did no better than predicting no change. There were too few cases to judge dielectric constant κ. No formation energy or thermal conductivity was compared.", "properties": {"density": {"bar": "met", "least_change_taken_as_resolved": "10%"}, "Young's modulus": {"bar": "missed, with an error in a change of 20%, against a bar of 13% and 44% for predicting no change", "least_change_taken_as_resolved": "22%"}, "refractive index": {"bar": "missed, with an error in a change of 11%, against a bar of 3.5% and 22% for predicting no change", "least_change_taken_as_resolved": "13%"}, "mean bond length": {"bar": "missed, with an error in a change of 2.7% among films, against a bar of 2% and 22% for predicting no change", "least_change_taken_as_resolved": "4%"}, "mean coordination number": {"bar": "missed, with an error in a change of 13% (15% among films), against a bar of 10% and 69% for predicting no change", "least_change_taken_as_resolved": "17%"}}, "failed": {"Tauc gap, between like materials": "an error in a change of 29%, against a bar of 9% and 24% for predicting no change"}}, "atoms_in_the_cell": {"Ga": 6, "Ge": 16, "Se": 80}, "density_g_per_cm3": 4.09, "youngs_modulus_gpa": 12.187, "mean_coordination": 2.471, "mean_bond_length_angstrom": 2.384, "formation_energy_ev_per_atom": -0.14, "bulk_modulus_gpa": 10.143, "shear_modulus_gpa": 4.688, "failures": [], "structure_from_the_learned_potential": {"cubic_cell_side_angstrom": 14.71, "positions_angstrom": {"Ga": [[14.408, 12.283, 6.376], [4.606, 0.088, 3.636], [13.728, 5.785, 8.291], [11.793, 9.872, 5.59], [5.983, 2.192, 6.428], [10.129, 4.914, 6.886]], "Ge": [[10.131, 4.756, 0.329], [7.248, 0.871, 11.259], [2.546, 14.506, 6.921], [3.944, 0.23, 10.327], [12.643, 11.668, 13.643], [11.324, 3.264, 4.785], [0.28, 14.033, 0.123], [13.513, 4.325, 11.652], [7.528, 3.54, 8.715], [1.926, 5.583, 5.14], [1.084, 13.804, 3.646], [4.706, 7.018, 14.11], [3.163, 6.259, 2.448], [7.704, 7.031, 1.385], [9.012, 10.996, 5.071], [13.11, 6.642, 4.864]], "Se": [[14.433, 7.537, 9.787], [2.612, 8.462, 1.701], [11.871, 6.729, 6.906], [7.571, 6.585, 11.993], [0.494, 7.333, 5.776], [12.819, 14.009, 13.882], [6.697, 13.889, 2.854], [11.024, 13.604, 7.098], [4.216, 2.397, 3.246], [3.086, 8.465, 10.177], [1.958, 0.565, 13.69], [14.611, 3.754, 7.354], [1.156, 0.833, 5.307], [7.782, 4.756, 0.688], [1.351, 4.826, 2.94], [12.45, 14.055, 10.344], [6.239, 9.063, 4.029], [10.236, 12.019, 1.56], [1.934, 12.311, 7.342], [12.997, 5.841, 13.42], [10.723, 5.532, 12.864], [3.153, 13.077, 2.862], [1.119, 4.183, 11.117], [5.23, 3.642, 8.198], [9.678, 1.611, 2.141], [2.216, 4.129, 6.953], [11.116, 8.586, 9.891], [10.673, 0.182, 9.06], [4.842, 14.646, 6.15], [5.249, 6.273, 11.922], [7.832, 10.456, 3.064], [4.228, 2.03, 11.86], [7.259, 6.966, 3.734], [13.947, 1.083, 10.56], [8.635, 14.203, 14.076], [9.342, 4.504, 4.664], [13.06, 4.553, 3.688], [3.102, 12.868, 11.237], [6.272, 8.559, 0.243], [8.238, 1.827, 7.264], [8.84, 9.184, 9.637], [7.595, 12.475, 6.263], [5.071, 11.605, 11.387], [1.159, 11.798, 0.211], [13.181, 14.403, 6.571], [1.205, 2.622, 14.681], [8.043, 3.086, 10.988], [12.975, 2.154, 12.443], [9.12, 14.206, 11.772], [7.974, 14.249, 4.76], [1.199, 9.037, 8.798], [4.481, 5.141, 0.837], [1.985, 4.322, 13.325], [11.087, 6.364, 1.824], [0.085, 10.905, 13.013], [14.581, 11.849, 4.016], [11.334, 1.151, 3.716], [9.603, 9.157, 6.376], [8.017, 8.881, 11.812], [5.568, 11.108, 9.189], [5.811, 0.839, 13.156], [13.392, 10.319, 7.313], [2.583, 8.093, 14.098], [11.645, 3.023, 7.105], [2.321, 1.166, 8.868], [12.018, 10.63, 0.978], [8.506, 11.934, 14.615], [12.045, 10.723, 10.078], [4.065, 6.457, 4.617], [6.313, 2.949, 4.182], [8.567, 5.655, 8.466], [6.105, 14.632, 9.396], [9.774, 8.006, 0.792], [12.11, 4.902, 9.895], [11.106, 11.963, 4.514], [10.781, 2.466, 0.263], [14.584, 0.489, 2.133], [4.95, 8.792, 8.903], [10.899, 11.226, 12.132], [12.476, 8.547, 3.666]]}}, "structure_relaxed_by_dft": {"cubic_cell_side_angstrom": 14.746, "positions_angstrom": {"Ga": [[14.654, 12.127, 6.265], [4.612, 0.105, 3.693], [13.878, 6.14, 8.187], [11.84, 9.942, 5.497], [5.976, 2.149, 6.478], [10.072, 5.055, 6.91]], "Ge": [[10.16, 4.783, 0.223], [7.266, 0.888, 11.245], [2.61, 14.387, 6.907], [3.992, 0.119, 10.337], [12.566, 11.718, 13.648], [11.37, 3.382, 4.857], [0.071, 14.066, 0.118], [13.524, 4.241, 11.54], [7.507, 3.569, 8.719], [1.869, 5.608, 5.213], [1.14, 13.736, 3.556], [4.726, 7.097, 14.222], [3.251, 6.407, 2.579], [7.738, 7.034, 1.444], [9.033, 11.104, 5.012], [13.104, 6.728, 4.956]], "Se": [[14.414, 7.569, 10.024], [2.84, 8.645, 1.878], [11.829, 6.871, 6.963], [7.488, 6.59, 12.01], [0.439, 7.305, 6.102], [12.583, 14.074, 14.036], [6.719, 14.114, 2.79], [11.46, 13.2, 7.29], [4.147, 2.441, 3.363], [3.066, 8.566, 10.377], [1.696, 0.562, 13.618], [14.549, 3.834, 7.675], [1.192, 0.667, 5.299], [7.824, 4.78, 0.671], [1.304, 5.097, 2.954], [12.741, 13.891, 10.371], [6.253, 9.142, 4.024], [10.317, 12.157, 1.516], [2.155, 12.13, 7.215], [13.042, 5.742, 13.317], [10.739, 5.539, 12.772], [3.235, 13.186, 2.698], [1.086, 3.966, 11.046], [5.215, 3.7, 8.153], [9.718, 1.75, 2.212], [2.011, 3.899, 6.86], [11.055, 8.489, 10.005], [10.902, 14.664, 9.075], [4.906, 14.629, 6.164], [5.162, 6.342, 12.001], [7.812, 10.553, 3.024], [4.205, 1.917, 11.899], [7.204, 6.994, 3.777], [14.14, 0.947, 10.745], [8.795, 14.36, 14.022], [9.44, 4.692, 4.625], [13.215, 4.581, 3.894], [3.235, 12.749, 11.196], [6.383, 8.592, 0.259], [8.258, 1.851, 7.266], [8.818, 9.221, 9.735], [7.725, 12.677, 6.215], [5.243, 11.526, 11.304], [0.963, 11.843, 0.107], [13.458, 14.272, 6.56], [0.989, 2.602, 14.611], [8.027, 3.114, 10.995], [12.711, 2.085, 12.226], [9.148, 14.236, 11.69], [8.11, 14.399, 4.636], [1.048, 9.301, 9.301], [4.493, 5.229, 0.944], [1.858, 4.298, 13.263], [11.231, 6.34, 1.702], [14.704, 11.129, 12.824], [0.027, 11.716, 3.907], [11.361, 1.263, 3.786], [9.649, 9.25, 6.288], [7.976, 8.883, 11.907], [5.654, 10.951, 9.114], [5.857, 0.79, 13.163], [13.424, 10.319, 7.252], [2.641, 8.253, 14.317], [11.515, 3.089, 7.217], [2.319, 0.981, 8.857], [12.066, 10.678, 0.985], [8.557, 12.115, 14.656], [12.074, 10.6, 10.239], [4.05, 6.452, 4.826], [6.174, 3.132, 4.277], [8.526, 5.715, 8.533], [6.146, 14.673, 9.367], [9.828, 8.062, 0.975], [12.206, 4.844, 9.72], [11.149, 12.085, 4.49], [10.857, 2.501, 0.293], [14.521, 0.401, 2.187], [4.767, 8.684, 8.872], [10.816, 11.283, 12.135], [12.663, 8.585, 3.638]]}}, "run_times": ["melt and quench on a learned NEP in LAMMPS, and an anneal on PET-MAD-S 1.6, 6 runs (97 to 102 atoms): 894 to 987 s each on 4 vCPUs (AMD EPYC).", "r²SCAN+rVV10 relaxation in VASP, 6 runs (97 to 102 atoms): 363 to 1,279 s each on 16 vCPUs (AMD EPYC, Intel Xeon).", "r²SCAN response to a field in VASP, 2 runs (97 to 102 atoms): 3,907 to 4,319 s each on 16 vCPUs (AMD EPYC).", "r²SCAN+rVV10 force constants in VASP, 2 runs (97 to 102 atoms): 488 to 1,680 s each on 16 vCPUs (AMD EPYC).", "r²SCAN+rVV10 elastic constants in VASP, 6 runs (97 to 102 atoms): 1,107 to 1,842 s each on 16 vCPUs (AMD EPYC).", "HSE06 levels in VASP, 4 runs (97 to 102 atoms): 284 to 1,040 s each on 16 vCPUs (AMD EPYC).", "r²SCAN optical spectrum in VASP, 4 runs (97 to 102 atoms): 727 to 1,242 s each on 16 vCPUs (AMD EPYC).", "r²SCAN response to a field in VASP, with no result, 2 runs: 124 to 136 s each on 16 vCPUs (AMD EPYC)."]}